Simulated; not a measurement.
{"series": "Guests making the same hops into vacancies of amorphous Ir₄₅Ta₅₅, in which only the guest changes", "guest": "In", "host": "amorphous Ir₄₅Ta₅₅", "what": "One In atom on a site of Ir or Ta, hopping into a vacancy of that site's element beside it. A real glass needn't diffuse by vacancies, which can close up, above all when it's warm.", "method": "Plane-wave PAW DFT in our DFT code, in neutral cells at the host's own lattice, with a Gaussian smearing of 0.1 eV and no vibrational terms. r²SCAN relaxed the atoms to about 0.025 eV/Å, and ran climbing-image elastic bands to 0.06, at the one k-point (¼, ¼, ¼) and without the program's default test that a top has only one unstable direction. Its energies are single points with a search for lower electronic states, on a shifted 2×2×2 mesh, with a smooth cutoff centred on 570 eV, and are extrapolated to no smearing. PBEsol and RPBE have the same structures, scaled to the host's volume in that functional, with no relaxation or search of their own, so a very low barrier can come out negative. They start from r²SCAN's state, or for a foreign guest from V to Ni afresh, with a moment on it.", "search": "The learned potential PET-MAD-S 1.6 tried 24 random vacancies, each with up to three of its nearest like atoms. 20 stayed open at both ends of a hop with a barrier, and each took its easiest such hop. r²SCAN ran 12 of them for the host's own atom, and these are among those that it confirmed. So they aren't a fair sample of all its sites, and probably favour that atom over a guest. A guest starts from that atom's band. The potential also relaxed three bowed paths for it, and r²SCAN ran the lowest that went another way, if that was about as low. Other neighbours' hops, and the vacancy's way back round the guest, weren't tried.", "definitions": "The substitution energy is that of exchanging a host atom for the guest, with both elements as reservoirs. It and the binding count from any lower state to which the host relaxed once its atom was put back (host_settled_by_eV). A vacancy's formation energy is against its own element too. The binding is positive where the guest makes the vacancy cheaper to form. The barrier is the path's top over its start. The activation over the host's own atom is the guest's barrier, less that atom's on the same hop and less the binding. An element's reference is its crystal, relaxed in each functional: body-centred tetragonal In; face-centred cubic Ir; body-centred cubic Ta. A rate is (kT/h) exp(−barrier/kT), with that prefactor assumed, for a guest that is already at the start. It ignores the hop back, and so is no rate of diffusion. Neighbours lie within 0.45 Å of the sum of the two covalent radii. Charges and volumes are Bader's, and are null where the program warned of unstable basins at or beside the guest, and for Be, whose charges proved erratic. Moments are Hirshfeld's, and in a host that is otherwise no magnet a small one on the cell alone may be an artefact. atoms_near lists those within 3.6 Å of the guest, by their x, y and z from it in Å. band is at the one k-point, and gives each image's distance of the guest from its start in Å, and its energy in eV. Of the other bands, an unfinished one was usually stopped as too high, so its top is no saddle, and one to no well ends under 0.05 eV below its top. band's_warnings are the program's own codes. estimated_change_at_a_relaxed_volume_eV comes from the pressures and the bulk modulus, and isn't included in any value.", "lab_check": "This missed its check. In 14 cases in glasses of metals alone, changes between guests in the main method's mean activation over the host's own atom were set against those in measured activation energies of diffusion (Hahn et al., 1987; Dörner and Mehrer, 1991; Sharma et al., 1994; Faupel et al., 2003). They were off by a mean of 0.28 eV, or 99% of their measured size, and 3 of the 6 over 0.3 eV had the right sign. No barrier, binding, substitution energy or vacancy's energy was checked by itself.", "known_errors": "Sites differ, and one guest's barriers in one host scatter by a median 60% of their mean. A missed path leaves a barrier too high. Twice as many bowed paths from another seed moved 48 barriers by a mean of 0.000 eV (0.0% of their mean size). Going from the one k-point to the mesh moved 1309 barriers of voids and vacancies by a mean of 0.05 eV (5% of their mean size), and a 3×3×3 mesh then moved 16 voids' barriers by a mean of 0.02 eV (1% of their mean size). VASP's r²SCAN, on the same structures, differed from 23 barriers by a mean of 0.005 eV (0.5% of their mean size). The test of a top's order left 13 voids' barriers unchanged, 12 of them in metallic glasses. Three more, in trial cells of nitrides, gave no comparison, as the repeat found a lower start. No larger cell was tried.", "the_host": {"cells": "3 periodic cells with no surface, chosen from four or five for a low energy and no strong Bragg peak, though so small a cell can be partly ordered or demixed. Learned potentials quenched them from the melt (NEP89, under 1 GPa, at about 40 and 100 K/ps; PET-MAD-S 1.6 at about 70 K/ps). The learned PET-MAD-S 1.6 annealed each briefly and kept whichever of 630 or more local disturbances, swaps of unlike atoms among them, lowered it, and r²SCAN relaxed it to about zero stress. Such a glass can still settle further, and a deposited film can be more porous, less pure or crystalline.", "atoms_in_a_cell": {"Ir": 45, "Ta": 55}, "in_r²SCAN_without_spin": {"density_g_cm3": 18.39, "one_cell's_rough_bulk_modulus_GPa": 260, "states_at_the_Fermi_level_per_eV_and_atom": 0.63, "mean_Bader_charges_e": {"Ir": -1.43, "Ta": 1.17}}}, "over_the_hops": {"on_Ir_sites": {"substitution_energy_eV": {"count": 2, "mean": {"r²SCAN": 1.59, "PBEsol": 1.52, "RPBE": 1.73}, "r²SCAN's_range": [1.33, 1.85], "r²SCAN's_standard_error": 0.26, "methods'_agreement_beyond_0.05_eV": {"on_each_member's_sign": {"agree": 2, "disagree": 0}, "on_each_pair's_order": {"agree": 1, "disagree": 0}}}, "binding_to_the_vacancy_eV": {"count": 2, "mean": {"r²SCAN": -0.03, "PBEsol": -0.02, "RPBE": -0.01}, "r²SCAN's_range": [-0.06, 0.01], "r²SCAN's_standard_error": 0.04, "methods'_agreement_beyond_0.05_eV": {"on_each_member's_sign": {"agree": 0, "disagree": 0, "too_close_to_tell": 2}, "on_each_pair's_order": {"agree": 0, "disagree": 0, "too_close_to_tell": 1}}}, "barrier_eV": {"count": 2, "mean": {"r²SCAN": 0.43, "PBEsol": 0.47, "RPBE": 0.36}, "r²SCAN's_range": [0.37, 0.49], "r²SCAN's_standard_error": 0.06, "methods'_agreement_beyond_0.05_eV": {"on_each_member's_sign": {"agree": 2, "disagree": 0}, "on_each_pair's_order": {"agree": 1, "disagree": 0}}}, "activation_over_the_host's_own_atom_eV": {"count": 2, "mean": {"r²SCAN": -0.6, "PBEsol": -0.65, "RPBE": -0.61}, "r²SCAN's_range": [-0.76, -0.45], "r²SCAN's_standard_error": 0.15, "methods'_agreement_beyond_0.05_eV": {"on_each_member's_sign": {"agree": 2, "disagree": 0}, "on_each_pair's_order": {"agree": 1, "disagree": 0}}}}, "on_Ta_sites": {"substitution_energy_eV": {"count": 2, "mean": {"r²SCAN": 1.2, "PBEsol": 1.19, "RPBE": 1.4}, "r²SCAN's_range": [0.93, 1.47], "r²SCAN's_standard_error": 0.27, "methods'_agreement_beyond_0.05_eV": {"on_each_member's_sign": {"agree": 2, "disagree": 0}, "on_each_pair's_order": {"agree": 1, "disagree": 0}}}, "binding_to_the_vacancy_eV": null, "barrier_eV": null, "activation_over_the_host's_own_atom_eV": null}}, "hops": [{"hop": 1, "cell": 1, "between_sites_of": "Ta", "no_barrier": "From both sites the guest relaxed to within 1 Å of one place, so it makes no hop between them.", "no_binding": "The guest's places with and without the vacancy are 2.1 Å apart, so the difference between two sites would count as binding.", "doubts": ["At the start, the guest lies over 1 Å from its place in the hop of the host's own atom."], "substitution_energy_eV": {"r²SCAN": 0.93, "PBEsol": 0.98, "RPBE": 1.16}, "barrier_of_the_host's_own_atom_eV": {"r²SCAN": 0.3, "PBEsol": 0.21, "RPBE": 0.27}, "vacancy's_formation_energy_with_no_guest_eV": {"r²SCAN": 1.76, "PBEsol": 1.9, "RPBE": 1.63}, "in_r²SCAN": {"with_no_vacancy": {"distance_from_the_site_Å": 0.1, "neighbours": {"Ir": {"count": 5, "shortest_Å": 2.64, "mean_Å": 2.71}, "Ta": {"count": 6, "shortest_Å": 2.76, "mean_Å": 2.95}}, "charge_e": 0.2, "volume_Å³": 15.4, "moment_μB": 0.0}, "at_the_start": {"neighbours": {"Ir": {"count": 7, "shortest_Å": 2.65, "mean_Å": 2.94}, "Ta": {"count": 4, "shortest_Å": 2.92, "mean_Å": 3.08}}, "charge_e": 0.59, "volume_Å³": 17.0, "moment_μB": 0.0, "atoms_near": "Ir 1.70 2.04 -0.06; Ir -0.85 2.66 0.68; Ir 1.69 -2.27 0.59; Ta -0.67 -2.73 -0.78; Ir -2.68 -1.19 0.06; Ir -0.04 2.19 -2.02; Ir -1.12 -1.03 -2.65; Ta -0.96 -2.05 2.05; Ta -2.22 0.56 2.14; Ir -2.73 1.38 -0.90; Ta 3.16 0.05 0.64"}}}, {"hop": 2, "cell": 1, "between_sites_of": "Ta", "no_barrier": "The guest hardly rests at its start, as its path rises by under 0.05 eV, on the band or in the single points.", "no_binding": "The pair falls from its start with hardly any barrier, so that is no resting place.", "substitution_energy_eV": {"r²SCAN": 1.47, "PBEsol": 1.4, "RPBE": 1.64}, "barrier_of_the_host's_own_atom_eV": {"r²SCAN": 0.8, "PBEsol": 0.68, "RPBE": 0.75}, "vacancy's_formation_energy_with_no_guest_eV": {"r²SCAN": 2.48, "PBEsol": 2.58, "RPBE": 2.29}, "in_r²SCAN": {"with_no_vacancy": {"distance_from_the_site_Å": 0.1, "neighbours": {"Ir": {"count": 4, "shortest_Å": 2.7, "mean_Å": 2.81}, "Ta": {"count": 8, "shortest_Å": 2.8, "mean_Å": 2.94}}, "charge_e": -0.04, "volume_Å³": 16.5, "moment_μB": 0.0}, "at_the_start": {"neighbours": {"Ir": {"count": 4, "shortest_Å": 2.71, "mean_Å": 2.81}, "Ta": {"count": 8, "shortest_Å": 2.86, "mean_Å": 3.19}}, "charge_e": 0.34, "volume_Å³": 18.1, "moment_μB": 0.0, "atoms_near": "Ir 2.32 -0.35 -1.35; Ir -0.26 -0.72 2.61; Ir -0.27 -0.14 -2.79; Ta -1.68 2.05 -1.08; Ta 2.19 -1.36 1.35; Ta -2.67 0.22 1.20; Ir -1.02 2.07 1.96; Ta 0.86 3.06 0.59; Ta 1.21 2.22 -2.12; Ta -2.75 -0.89 -1.72; Ta 3.01 1.44 0.48; Ta 1.58 1.23 2.92"}}}, {"hop": 3, "cell": 2, "between_sites_of": "Ir", "barrier_eV": {"r²SCAN": 0.49, "PBEsol": 0.56, "RPBE": 0.39}, "end_over_start_eV": {"r²SCAN": -0.34, "PBEsol": -0.19, "RPBE": -0.35}, "substitution_energy_eV": {"r²SCAN": 1.85, "PBEsol": 1.76, "RPBE": 1.97}, "binding_to_the_vacancy_eV": {"r²SCAN": -0.06, "PBEsol": -0.08, "RPBE": -0.03}, "activation_over_the_host's_own_atom_eV": {"r²SCAN": -0.76, "PBEsol": -0.81, "RPBE": -0.77}, "barrier_of_the_host's_own_atom_eV": {"r²SCAN": 1.31, "PBEsol": 1.44, "RPBE": 1.19}, "vacancy's_formation_energy_with_no_guest_eV": {"r²SCAN": 3.1, "PBEsol": 3.02, "RPBE": 2.92}, "log10_of_the_hop's_rate_per_s": {"100 °C": {"r²SCAN": 6.2, "PBEsol": 5.4, "RPBE": 7.6, "spread": 2.2}, "400 °C": {"r²SCAN": 9.5, "PBEsol": 9.0, "RPBE": 10.2, "spread": 1.2}}, "in_r²SCAN": {"with_no_vacancy": {"distance_from_the_site_Å": 0.1, "neighbours": {"Ir": {"count": 6, "shortest_Å": 2.64, "mean_Å": 2.8}, "Ta": {"count": 6, "shortest_Å": 2.81, "mean_Å": 2.89}}, "charge_e": 0.22, "volume_Å³": 15.1, "moment_μB": 0.0}, "at_the_start": {"neighbours": {"Ir": {"count": 5, "shortest_Å": 2.69, "mean_Å": 2.91}, "Ta": {"count": 6, "shortest_Å": 2.79, "mean_Å": 2.89}}, "charge_e": -0.07, "volume_Å³": 18.3, "moment_μB": 0.0, "atoms_near": "Ir 1.17 2.31 0.74; Ir -2.00 -1.78 0.48; Ta 2.58 -0.68 0.80; Ir -0.03 -1.79 2.21; Ta -2.78 0.63 0.03; Ta 1.07 1.79 -1.95; Ta -1.37 -0.83 -2.44; Ta 0.62 -2.84 -0.33; Ta 0.78 0.55 2.85; Ir -1.22 2.74 -0.59; Ir -1.30 2.05 2.12"}, "at_the_top": {"neighbours": {"Ir": {"count": 2, "shortest_Å": 2.86, "mean_Å": 3.05}, "Ta": {"count": 8, "shortest_Å": 2.77, "mean_Å": 3.0}}, "charge_e": -0.2, "volume_Å³": 20.2, "moment_μB": 0.0, "atoms_near": "Ta -0.14 2.71 -0.59; Ta -0.39 -2.49 1.17; Ta 1.49 -0.31 2.33; Ir 1.86 1.45 -1.61; Ta -2.58 -0.54 -1.13; Ta 2.04 -1.36 -1.71; Ta -0.27 0.24 -3.03; Ir -0.01 2.52 2.04; Ta -0.47 -2.81 -1.80; Ta 2.51 2.11 0.98; Ir -2.38 1.96 -1.82"}, "moving_most_across_the_top": "the guest", "at_the_end": {"neighbours": {"Ir": {"count": 1, "shortest_Å": 2.8, "mean_Å": 2.8}, "Ta": {"count": 9, "shortest_Å": 2.76, "mean_Å": 2.92}}, "charge_e": -0.64, "volume_Å³": 20.8, "moment_μB": 0.0}, "jump_Å": 2.47, "neighbours_left_behind": 7, "other_atoms_that_moved_over_1_Å": ["Ir 1.3"], "band": [[0.0, 0.0], [0.1, 0.01], [0.1, 0.01], [0.1, 0.02], [0.3, -0.01], [1.0, 0.32], [1.8, 0.45], [2.2, 0.25], [2.3, 0.16], [2.5, -0.16], [2.5, -0.38]], "band's_warnings": ["neb_end_point"], "moved_with_spin": false, "rise_in_the_cell's_pressure_from_start_to_top_GPa": 0.44, "estimated_change_at_a_relaxed_volume_eV": {"barrier": 0.0}}}, {"hop": 4, "cell": 3, "between_sites_of": "Ir", "doubts": ["Some of these results are doubtful; see the notes after them."], "barrier_eV": {"r²SCAN": 0.37, "PBEsol": 0.37, "RPBE": 0.34}, "end_over_start_eV": {"r²SCAN": 0.31, "PBEsol": 0.3, "RPBE": 0.29}, "substitution_energy_eV": {"r²SCAN": 1.33, "PBEsol": 1.27, "RPBE": 1.49}, "binding_to_the_vacancy_eV": {"r²SCAN": 0.01, "PBEsol": 0.03, "RPBE": 0.01}, "activation_over_the_host's_own_atom_eV": {"r²SCAN": -0.45, "PBEsol": -0.49, "RPBE": -0.44}, "barrier_of_the_host's_own_atom_eV": {"r²SCAN": 0.81, "PBEsol": 0.84, "RPBE": 0.77}, "vacancy's_formation_energy_with_no_guest_eV": {"r²SCAN": 2.31, "PBEsol": 2.32, "RPBE": 2.15}, "log10_of_the_hop's_rate_per_s": {"100 °C": {"r²SCAN": 7.9, "PBEsol": 7.8, "RPBE": 8.3, "spread": 0.5}, "400 °C": {"r²SCAN": 10.4, "PBEsol": 10.3, "RPBE": 10.6, "spread": 0.3}}, "in_r²SCAN": {"with_no_vacancy": {"distance_from_the_site_Å": 0.2, "neighbours": {"Ir": {"count": 4, "shortest_Å": 2.62, "mean_Å": 2.82}, "Ta": {"count": 8, "shortest_Å": 2.84, "mean_Å": 3.06}}, "charge_e": 0.1, "volume_Å³": 16.9, "moment_μB": 0.0}, "at_the_start": {"neighbours": {"Ir": {"count": 3, "shortest_Å": 2.65, "mean_Å": 2.8}, "Ta": {"count": 9, "shortest_Å": 2.81, "mean_Å": 3.13}}, "charge_e": 0.05, "volume_Å³": 18.4, "moment_μB": 0.0, "atoms_near": "Ir -0.24 -0.52 2.59; Ir -1.13 -1.17 -2.10; Ta 1.72 1.44 1.70; Ta 0.40 1.06 -2.59; Ta -0.62 -2.75 0.55; Ta -2.21 1.54 -1.24; Ta -1.11 2.08 1.84; Ir 2.18 2.03 -0.85; Ta 3.16 -0.59 -0.19; Ta 0.02 3.40 -0.39; Ta -3.23 0.31 1.36; Ta 1.95 -2.22 1.93"}, "at_the_top": {"neighbours": {"Ir": {"count": 4, "shortest_Å": 2.62, "mean_Å": 2.99}, "Ta": {"count": 8, "shortest_Å": 2.75, "mean_Å": 3.13}}, "charge_e": 0.12, "volume_Å³": 18.5, "moment_μB": 0.0, "atoms_near": "Ir -1.99 -0.25 -1.69; Ta 2.71 0.23 0.38; Ta -1.57 -1.94 1.20; Ta -0.39 1.95 -2.11; Ta 1.19 -1.39 2.37; Ta 0.95 1.93 2.11; Ir 2.03 0.84 -2.14; Ir -1.08 0.36 2.92; Ir 1.38 2.83 -0.32; Ta 1.79 -1.94 -2.29; Ta -1.01 -2.74 -1.99; Ta 0.91 -3.44 0.03"}, "moving_most_across_the_top": "the guest", "at_the_end": {"neighbours": {"Ir": {"count": 2, "shortest_Å": 2.64, "mean_Å": 2.75}, "Ta": {"count": 8, "shortest_Å": 2.71, "mean_Å": 3.02}}, "charge_e": 0.03, "volume_Å³": 18.5, "moment_μB": 0.0}, "jump_Å": 1.76, "neighbours_left_behind": 6, "other_atoms_that_moved_over_1_Å": [], "band": [[0.0, 0.0], [0.2, 0.05], [0.6, 0.21], [1.0, 0.4], [1.2, 0.42], [1.4, 0.42], [1.8, 0.38]], "moved_with_spin": false, "rise_in_the_cell's_pressure_from_start_to_top_GPa": 0.15, "estimated_change_at_a_relaxed_volume_eV": {"barrier": 0.0}}, "notes_on_the_results": {"doubts": ["The end lies under 0.05 eV below the top, on the band or in the single points, so the guest may fall straight back."]}}], "run_times": ["r²SCAN relaxations and elastic bands in our DFT code, for a hop into a vacancy, 3 runs (99 atoms): 33 to 50 s each on one H200.", "searches for lower electronic states, and single points in r²SCAN, PBEsol and RPBE, in our DFT code, 6 runs (99 to 100 atoms): 58 to 162 s each on one H200.", "a search for paths on the learned potential PET-MAD-S 1.6, 4 runs (99 atoms): 109 to 565 s each on 4 vCPUs (AMD EPYC, Intel Xeon).", "r²SCAN relaxations and elastic bands in our DFT code, for a hop into a vacancy, 5 runs (99 atoms): 20 to 79 s each on one H100.", "searches for lower electronic states, and single points in r²SCAN, PBEsol and RPBE, in our DFT code, 9 runs (99 to 100 atoms): 59 to 169 s each on one H100.", "r²SCAN relaxations in our DFT code, of a guest on the host's site, 4 runs (100 atoms): 351 to 522 s each on 8 vCPUs (AMD EPYC 9755).", "r²SCAN relaxation of an element's crystal in our DFT code, 3 runs (1 atoms): 9 to 39 s each on 8 vCPUs (AMD EPYC, AMD EPYC 9755).", "PBEsol relaxation of an element's crystal in our DFT code, 3 runs (1 atoms): 7 to 30 s each on 8 vCPUs (AMD EPYC, AMD EPYC 9755).", "RPBE relaxation of an element's crystal in our DFT code, 3 runs (1 atoms): 7 to 32 s each on 8 vCPUs (AMD EPYC, AMD EPYC 9755)."]}